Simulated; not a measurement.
{"molecule": "BMe(NH2)2", "what": "The cross section and rate for the ionisation of diamino(methyl)borane by electrons, with its polarisability, in the gas", "formula": "CH7BN2", "ligands": {"Me": "methyl", "NH2": "amido"}, "about": "Each species is calculated as one molecule in vacuum, in its lowest form found. Molecules are chosen to fill series, and some have never been made.", "series": ["The ions of MMe(NH2)2, in the gas", "The ions of B(NH2)2X, in the gas", "The ions of BMeX2, in the gas", "The ions of BMe₃₋ₙ(NH2)ₙ, in the gas", "The ions of BMe(NH2)ₙ, in the gas"], "method": {"structure": "The lowest form found of the neutral, a singlet, from starts that the learned potential OrbMol-v2 proposed. It was relaxed in ωB97X-D3(BJ), in PySCF.", "cross_section": "The binary-encounter-Bethe (BEB) model of Kim and Rudd (Phys. Rev. A 50, 3954), a formula with no fitted constant, on the binding and kinetic energies of Hartree–Fock orbitals from PySCF 2.15.1. Those are in def2-TZVP. The level with the largest share (100%) of the orbital that ωB97X-D3(BJ)'s ion lacks is moved to ωB97M-V's vertical ionisation energy, as is any that lies above that, and the others keep Hartree–Fock's energies, which are often too deep. The rates depend strongly on those levels, so they're rougher than the peak. It's the total over all the ions that a collision gives, but leaves out excitation followed by autoionisation. Orbitals of like energies are listed together.", "on_G₀W₀'s_levels": "The same sum, on ωB97X-D3(BJ)'s orbitals in that basis, with their binding energies from PySCF's G₀W₀ (density-fitted, by analytic continuation), and with no level moved. Each estimates a band of the photoelectron spectrum, without spin–orbit coupling, though beyond about 20 eV a real band often breaks up into satellites. Levels that DFT puts deeper than 40 eV only keep DFT's energies, and are marked so. A level's make-up is Löwdin's, in the free atoms' orbitals.", "dipole_and_polarisability": "ωB97M-V without its VV10 term, in PySCF, with all electrons in x2c-TZVPPall and diffuse functions. The polarisability is the electronic part alone, from the dipole in small static fields."}, "checks_against_measurements": ["On 13 measured peak cross sections of main-group molecules (etchants, CO2 and halides of Si, Ga, Ge and Sn), BEB on Hartree–Fock's levels is off by a mean of 1.54 Å² (20.6%), and it misses the limits that were set beforehand (20% in values, 50% in their differences, and 85% of those with the right sign). Its mean signed error is -9.8%, and its largest is 3.71 Å². Its differences between related molecules are 38% off, and 10 of the 11 that are clearly not zero have the right sign. On those 13, BEB on G₀W₀'s levels is off by 22.7%, and misses the limits too. On 7 more (alcohols, oxides of nitrogen and C2H2), which are too few to judge, the two are off by 12.5% and 20.6%, or 16.1% and 19.5% with a rough value for SiMe4.", "The rates, and the cross sections away from the peak, aren't checked.", "On 240 measured photoelectron bands up to 20 eV, of 50 small closed-shell molecules with no metal (matched in order), G₀W₀ is off by a mean of 0.24 eV (1.6%) and at most 1.0 eV, which passes the limit of 3% that was set beforehand. On 58 measured first bands of closed shells, many with heavy atoms, G₀W₀ is off by a mean of 0.15 eV (1.3%) and at most 0.5 eV, which passes the limit of 3% that was set beforehand. Radicals' aren't checked.", "On 16 measured polarisabilities (of hydrides, halides, three metallocenes and OsO4), ωB97M-V is off by a mean of 0.31 Å³ (3.6%), which passes the limit of 6% that was set beforehand, as do its trends. It had no case like this one, so this counts as unchecked."], "vertical_ionisation_energy_eV": {"ωB97M-V": 9.24, "PBE0-D3(BJ)": 9.01, "r²SCAN-D4": 8.86, "B2GP-PLYP-D3(BJ)": 9.21, "CCSD(T)": 9.31}, "Hartree–Fock_orbitals_[binding_eV,kinetic_eV,electrons]": [[10.2, 42.7, 2, "moved to the ionisation energy"], [12.1, 35.8, 2], [12.6, 34.8, 2], [14.1, 29.0, 2], [14.6, 25.1, 2], [15.8, 41.7, 2], [17.8, 35.5, 2], [18.1, 34.5, 2], [19.0, 39.3, 2], [25.2, 33.7, 2], [30.3, 51.4, 2], [31.4, 48.9, 2], [206.2, 296.6, 2], [304.2, 435.8, 2], [422.4, 601.7, 4]], "BEB_cross_section_Å²": {"10 eV": 0.0991, "12 eV": 0.373, "15 eV": 1.23, "20 eV": 3.24, "30 eV": 6.41, "50 eV": 9.18, "70 eV": 9.84, "100 eV": 9.66, "200 eV": 7.74, "500 eV": 4.57, "1000 eV": 2.78}, "its_peak": {"eV": 77, "Å²": 9.87}, "BEB_rate_coefficient_for_Maxwellian_electrons_m³_per_s": {"kT = 2 eV": {"value": 2.3e-16, "with_the_methods'_highest_and_lowest_ionisation_energies": [2.2e-16, 2.7e-16]}, "kT = 3 eV": {"value": 1.8e-15, "with_the_methods'_highest_and_lowest_ionisation_energies": [1.8e-15, 2e-15]}, "kT = 5 eV": {"value": 1.2e-14, "with_the_methods'_highest_and_lowest_ionisation_energies": [1.2e-14, 1.3e-14]}, "kT = 10 eV": {"value": 6.4e-14, "with_the_methods'_highest_and_lowest_ionisation_energies": [6.4e-14, 6.6e-14]}}, "on_G₀W₀'s_levels": {"G₀W₀_levels_[binding_eV,kinetic_eV,electrons,make-up]": [[9.4, 44.1, 2, "100% N 2p"], [11.2, 36.0, 2, "71% N 2p"], [11.8, 35.6, 2, "53% C 2p"], [13.4, 30.5, 2, "50% C 2p, 36% H 1s"], [13.9, 25.4, 2, "52% C 2p, 31% H 1s"], [14.8, 42.2, 2, "62% N 2p, 21% H 1s"], [16.9, 36.0, 4, "60% N 2p, 26% H 1s"], [17.6, 39.2, 2, "67% N 2p"], [22.3, 34.5, 2, "48% C 2s, 34% H 1s"], [26.5, 52.2, 2, "60% N 2s, 24% H 1s"], [27.3, 49.6, 2, "58% N 2s, 24% H 1s"], [185.7, 296.1, 2, "99% B 1s", "DFT's"], [278.3, 435.4, 2, "99% C 1s", "DFT's"], [391.2, 601.3, 4, "100% N 1s", "DFT's"]], "BEB_cross_section_Å²": {"10 eV": 0.0739, "12 eV": 0.424, "15 eV": 1.5, "20 eV": 3.82, "30 eV": 7.28, "50 eV": 10.2, "70 eV": 10.8, "100 eV": 10.5, "200 eV": 8.37, "500 eV": 4.92, "1000 eV": 2.98}, "its_peak": {"eV": 74, "Å²": 10.8}, "BEB_rate_coefficient_for_Maxwellian_electrons_m³_per_s": {"kT = 2 eV": 2.6e-16, "kT = 3 eV": 2.1e-15, "kT = 5 eV": 1.4e-14, "kT = 10 eV": 7.3e-14}, "agreement": "Its first level, at 9.40 eV, is 2% above ωB97M-V's vertical ionisation energy. Its peak is 10% above that on Hartree–Fock's levels, and its rate at kT = 3 eV is 16% above theirs."}, "in_ωB97M-V": {"dipole_moment_D": 1.04, "mean_polarisability_Å³": 6.97}, "atoms_in_ωB97X-D3(BJ)_Å": "B 0.000 0.000 0.000; C 1.133 -0.798 0.775; H 0.722 -1.541 1.465; H 1.816 -1.317 0.096; H 1.738 -0.106 1.371; N -1.261 0.218 0.619; H -1.474 -0.136 1.534; H -2.012 0.741 0.203; N 0.259 0.516 -1.299; H -0.398 1.057 -1.833; H 1.139 0.377 -1.762", "run_times": ["ωB97X-D3(BJ) relaxations of a neutral species, with its vibrations, and its single points in four functionals and with spin–orbit coupling, and its ions at that structure, its Hartree–Fock orbitals and its dipole in small fields, in PySCF (11 atoms): 400 s on 4 vCPUs (AMD EPYC).", "ωB97X-D3(BJ) single points of a neutral and its cation, with the neutral's Hartree–Fock orbitals and G0W0 levels, in PySCF (11 atoms): 24 s on 4 vCPUs (AMD EPYC)."]}